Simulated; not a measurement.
{"formula": "BaAl2Sb2O7", "space_group": "R32", "property": "lattice thermal conductivity", "of": {"temperature_K": 600}, "method": {"name": "the phonons' Boltzmann equation with three-phonon, four-phonon and isotope scattering, and wave-like tunnelling between branches, on forces from r²SCAN", "program": "The DFT code, phono3py 4.13 and FourPhonon 1.3, with our own scripts for the force constants", "known_error": "In our test of r²SCAN near 300 K on 7 crystals with such strongly damped phonons, it was typically a factor of 1.4 from the measured value, and mostly too low."}, "notes": ["The crystal is taken as perfectly ordered, and any mixing of its elements on one kind of site, as in a solid solution, would usually lower the conductivity, and greatly if their masses differ widely.", "The conductivity is a mean over directions, for the perfect lattice as it is at 0 K, whether or not that survives to this temperature.", "The force constants were fitted to the forces in 118 randomly displaced supercells, with Born charges found by perturbation theory with r²SCAN.", "The strongest bonds set the cubic forces' share, which says little of a loosely held atom.", "The carriers' medians are weighted by the heat that each mode carries, and that of the free path needn't be the product of the other two. These medians follow whichever modes still carry the heat, so more scattering can raise them.", "Branches are counted from the lowest at each wavevector.", "The phonons' mesh has 729 wavevectors, and a listed mode's share of the heat is that of all its equivalent wavevectors together. The modes nearest Γ also stand for the longer waves that the mesh misses, so their shares, and those of the lowest frequencies, depend on the mesh. The four-phonon rates are sampled at random, so the lifetime and share of a mode that is scattered mostly that way can be far off.", "Tunnelling between branches is in the conductivity, and is left out of the shares of the heat and of the medians.", "The grains' walls are taken to scatter every phonon. The values by axis within one grain have the bulk crystal's tunnelling.", "An element's sites are numbered in the order in which the structure lists them.", "Wavevectors q are in the reciprocal axes of the conventional cell.", "The values leave out spin–orbit coupling.", "The remaining notes are on the crystal's structure and ground state.", "The gap in r²SCAN is typically 20 to 30% too narrow, by our tests."], "caution": "Some of these results are doubtful; see the notes after them.", "values": {"conductivity_W_per_m_K": 1.5, "conductivity_by_axis_W_per_m_K": {"a": 1.6, "b": 1.6, "c": 1.2}, "isotopically_pure_conductivity_W_per_m_K": 1.5, "conductivity_in_100_nm_grains_W_per_m_K": 1.3, "conductivity_by_axis_within_one_100_nm_grain_W_per_m_K": {"a": 1.4, "b": 1.4, "c": 1.0}, "frequency_below_which_heat_is_carried_in_100_nm_grains_cm-1": {"50%": 49, "90%": 229}, "percent_of_heat_by_the_lowest_three_branches_in_100_nm_grains": 65, "lattice_thermal_diffusivity_mm2_per_s": 0.68, "isochoric_heat_capacity_MJ_per_m3_K": 2.19, "heat_carriers": {"median_free_path_nm": 6.7, "median_speed_km_per_s": 2.1, "median_lifetime_ps": 3.2, "percent_of_heat_capacity_that_carries_half_the_heat": 1.5}, "frequency_below_which_heat_is_carried_cm-1": {"50%": 45, "90%": 182}, "percent_of_heat_by_frequency_cm-1": {"0 to 50": 57, "50 to 100": 28, "100 to 150": 4, "150 to 200": 2, "200 to 250": 2, "250 to 300": 1, "300 to 350": 1, "350 to 400": 1, "over 400": 5}, "percent_of_heat_by_branch": {"1": 23, "2": 28, "3": 18, "4": 5, "5": 6, "6": 2, "7 to 36": 17}, "modes_that_carry_the_most_heat": [{"branch": 2, "at": "q = (1/9, 0, 0)", "equivalent_wavevectors": 6, "frequency_cm-1": 22, "speed_km_per_s": 2.6, "lifetime_ps": 27, "percent_of_heat": 5.3}, {"branch": 3, "at": "q = (1/9, 0, 0)", "equivalent_wavevectors": 6, "frequency_cm-1": 40, "speed_km_per_s": 4.7, "lifetime_ps": 6.3, "percent_of_heat": 4.2}, {"branch": 3, "at": "q = (0, 1/9, 1/3)", "equivalent_wavevectors": 6, "frequency_cm-1": 41, "speed_km_per_s": 4.4, "lifetime_ps": 6.0, "percent_of_heat": 2.8}, {"branch": 1, "at": "q = (1/9, 0, 1/3)", "equivalent_wavevectors": 6, "frequency_cm-1": 22, "speed_km_per_s": 2.7, "lifetime_ps": 15, "percent_of_heat": 2.6}, {"branch": 3, "at": "q = (0, 0, 1/3)", "equivalent_wavevectors": 2, "frequency_cm-1": 20, "speed_km_per_s": 4.3, "lifetime_ps": 25, "percent_of_heat": 2.5}, {"branch": 2, "at": "q = (1/9, 0, 1/3)", "equivalent_wavevectors": 6, "frequency_cm-1": 23, "speed_km_per_s": 2.4, "lifetime_ps": 17, "percent_of_heat": 2.5}, {"branch": 1, "at": "q = (0, 1/9, 1/3)", "equivalent_wavevectors": 6, "frequency_cm-1": 22, "speed_km_per_s": 2.5, "lifetime_ps": 14, "percent_of_heat": 2.2}, {"branch": 2, "at": "q = (0, 1/9, 1/3)", "equivalent_wavevectors": 6, "frequency_cm-1": 23, "speed_km_per_s": 2.5, "lifetime_ps": 14, "percent_of_heat": 2.1}], "heat_capacity_weighted_anharmonic_linewidth_percent_of_frequency": 4.7, "cubic_forces_at_classical_thermal_displacements_percent_of_harmonic": 23, "four_phonon_percent_of_heat_carrying_phonons_scattering": 25, "tunnelling_percent_of_conductivity": 22}, "structure": {"cell": {"a": 5.461, "c": 24.014}, "sites": [["Ba", "3a", 0, 0, 0], ["Al", "6c", 0, 0, 0.4286], ["Sb", "6c", 0, 0, 0.2205], ["O", "3b", 0, 0, 0.5], ["O", "18f", -0.0001, 0.5899, 0.0691]], "relaxed_in": "r²SCAN", "starting_structure": "a calculated one from the Materials Project"}, "ground_state": {"method": "r²SCAN", "program": "dft", "energy_above_hull_meV_per_atom": 2, "magnetic_order": "none"}, "notes_on_the_results": {"notes": ["The conductivity would be 29% higher without four-phonon scattering, and 1% lower in the relaxation-time approximation.", "Our own correction for the longest sound waves, which phono3py's mesh samples poorly, gives 9% of the conductivity.", "Tunnelling isn't calculated again for the mean values without four-phonon scattering, with one isotope of each element and in grains, but is held at 0.33 W/(m K).", "By the fitted force constants, the lowest optical mode at Γ is 50 cm⁻¹, moving the atoms mostly perpendicular to c, with 63% of its kinetic energy on Sb and 28% on O (27% on O2); and the lowest mode of the waves that double the cell, at q = (0, 0, 3/2), is 30 cm⁻¹, moving the atoms mostly perpendicular to c, with 54% of its kinetic energy on Sb, 21% on O (21% on O2) and 17% on Ba. Under 40 cm⁻¹ the fit can be off by tens of cm⁻¹, and can hide a weak instability.", "At 600 K its phonons are strongly damped. Heat then also shifts their frequencies, which is left out, and can change the value by a third or more.", "A separate calculation of its harmonic spectrum, by frozen waves, found no imaginary mode at its own wavevectors."]}, "run_times": {"this_property": ["Drawing of randomly displaced supercells: 2 s on 4 vCPUs (AMD EPYC).", "r²SCAN single point, 62 runs: from 15 s (36 atoms, 2×2×2 k-mesh) to 35 s (36 atoms, 12 k-points) on 4 vCPUs (AMD EPYC), summing to 22 min.", "r²SCAN single point, 60 runs: from 6 s (48 atoms, 2×2×2 k-mesh) to 20 s (60 atoms, 2×2×2 k-mesh) on 16 vCPUs (AMD EPYC), summing to 10 min.", "r²SCAN DFPT permittivity and Born charges with their ground state (12 atoms, 49 k-points, further k-points of its own for the field's response): 13 s on 16 vCPUs (Intel Xeon).", "phono3py and FourPhonon, phonon Boltzmann transport with three-phonon scattering and randomly sampled four-phonon processes, after a fit of force constants to given forces (12 atoms, 729 three-phonon q-points): 4.0 min on 16 vCPUs (AMD EPYC).", "Together these used 5.4 vCPU-hours."]}}